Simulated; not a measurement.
{"formula": "Hf3AlN", "space_group": "Cmcm", "property": "phonon-limited electrical resistivity", "method": {"name": "Harmonic phonons and their coupling to the electrons by linear response in r²SCAN, without spin–orbit coupling, and then the Boltzmann equation, whose result our own script scales to the converged plasma energy", "program": "dft", "known_error": "In our tests it gave 0.35 to 1.6 times the measured resistivities of 37 compounds, and typically 0.85 times."}, "notes": ["The mesh of phonons stands for a supercell 11 Å wide. The electrons' smearing of 0.4 eV, with which the phonons were calculated, can hide a weak charge-density wave. For the sums over the Fermi surface, the phonons and their coupling were interpolated onto a much denser mesh.", "The resistivity that is given without an axis is the inverse of the conductivity's mean over directions, the mean free path is a mean too, and the plasma energy a root mean square.", "In our tests on 20 superconductors, λ in r²SCAN was typically 1.5 times the value inferred from experiment."], "values": {"resistivity_300K_microohm_cm": 30, "resistivity_by_axis_300K_microohm_cm": {"a": 15, "b": 120, "c": 40}, "resistivity_rise_300K_percent_per_K": 0.38, "resistivity_77K_microohm_cm": 4.5, "resistivity_of_8nm_wire_along_best_of_three_axes_300K_microohm_cm": 20, "current_weighted_mean_free_path_300K_nm": 5.4, "drude_lifetime_300K_fs": 10, "electronic_thermal_conductivity_by_wiedemann_franz_300K_W_per_m_K": 24, "plasma_energy_eV": 3.9, "plasma_energy_by_axis_eV": {"a": 5.7, "b": 1.9, "c": 3.4}, "root_mean_square_fermi_speed_1e6_m_per_s": 0.46, "states_of_both_spins_at_fermi_level_per_eV_per_atom": 0.47, "electron_phonon_coupling_lambda": 0.39, "transport_electron_phonon_coupling": 0.43, "phonon_energy_below_which_half_of_the_transport_coupling_lies_meV": 15, "phonon_energy_below_which_half_of_the_resistivity_at_77K_lies_meV": 14}, "structure": {"cell": {"a": 3.308, "b": 11.345, "c": 8.856}, "sites": [["Hf", "4c", 0, 0.0434, 0.25], ["Hf", "8f", 0, 0.3714, 0.0421], ["Al", "4c", 0, 0.7468, 0.25], ["N", "4a", 0, 0, 0]], "relaxed_in": "r²SCAN", "starting_structure": "a calculated one from the Materials Project"}, "ground_state": {"method": "r²SCAN", "program": "dft", "energy_above_hull_meV_per_atom": 0, "magnetic_order": "none"}, "notes_on_the_results": {"notes": ["In μΩ cm, the resistivity is 1207 times the transport coupling, λ_tr, over the square of the plasma energy in eV, times 0.92 for how fully 300 K excites the phonons, and times 0.98 for the rest: the current favours the states that scatter least, and the bands change within kT of the Fermi level. The rise with temperature and the value at 77 K are by Ziman's formula, which at 77 K lay 10 to 80% above the full Boltzmann equation in our tests.", "The wire is a square one along a, the best of three directions at right angles, whose walls scatter every electron diffusely. Wires in other directions may differ: in our two tests on cubic metals, they gave up to 7% more in NiAl, and about twice as much in ReO₃.", "The mean free path isn't scaled to the converged plasma energy, and its convergence with the mesh for the Fermi surface wasn't checked. With an eighth of the points on the mesh for the Fermi surface, the resistivity comes out 1% higher, and changes by up to 5% along single directions, and the wire's differs by 4%. The full mesh's density of states is within 3% of the converged one. The phonons' own mesh wasn't refined. At q = (0, 0, 0.5), q = (0, 1, 0), q = (0.5, 0.5, 0) and q = (0.5, 0.5, 0.5) in the reciprocal axes of the cell that is given, where a distortion would double the primitive cell, the phonons are merely interpolated, so an instability there could be missed."]}, "run_times": {"this_property": ["r²SCAN single point, 2 runs (10 atoms): 10 s (81 k-points) and 31 s (600 k-points) on 4 vCPUs (Intel Xeon).", "r²SCAN relaxation (10 atoms, 288 k-points, 2 steps): 22 s on 4 vCPUs (Intel Xeon Platinum 8488C).", "r²SCAN DFPT electron–phonon coupling with its ground state, Boltzmann resistivity and Eliashberg equations (10 atoms, 270 k-points, 10-point q-mesh, 5,120-point fine k- and q-mesh): 84 min on 60 vCPUs (AMD EPYC).", "Together these used 84 vCPU-hours."]}}